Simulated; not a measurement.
{"formula": "BaYb2CuO5", "space_group": "Pnma", "property": "a calculation that gave no result", "of": {"calculation": "a fit to the energies of spin orders", "settings": {"transition": "Néel"}}, "method": {"name": "a fit to the energies of spin orders, for the crystal as relaxed in r²SCAN+U (U = 3 eV on Cu)", "program": "The DFT code for the ground state"}, "notes": ["The remaining notes are on the crystal's structure and ground state.", "r²SCAN binds trivalent Yb too weakly, by about 0.6 eV for each Yb atom beyond its usual error, and divalent YbCl₂ by 0.4, in our tests against measurement. It also puts Yb's filled 4f levels too high, which narrows the gap of a compound of divalent Yb or closes it.", "Beside the open 4f shell of trivalent Ce, Eu or Yb, the gap in r²SCAN+U usually opens at the 4f levels, and was 4 to 8 times too narrow in our tests on five oxides.", "r²SCAN+U can choose the wrong magnetic order, or give one to a crystal that really has none."], "structure": {"cell": {"a": 12.041, "b": 5.602, "c": 7.069}, "sites": [["Ba", "4c", 0.0961, 0.25, 0.0703], ["Yb", "4c", 0.2126, 0.25, 0.6165], ["Yb", "4c", 0.4263, 0.25, 0.8971], ["Cu", "4c", 0.34, 0.25, 0.2852], ["O", "4c", 0.3992, 0.25, 0.5844], ["O", "8d", 0.0679, 0.5049, 0.6626], ["O", "8d", 0.228, 0.0026, 0.359]], "relaxed_in": "r²SCAN+U (U = 3 eV on Cu)", "starting_structure": "a measured one from the Crystallography Open Database"}, "ground_state": {"method": "r²SCAN+U", "program": "dft", "energy_above_hull_meV_per_atom": 0, "magnetic_order": "antiferromagnetic"}, "notes_on_the_results": {"notes": ["It was stopped before it finished.", "The remaining notes are on the crystal's structure and ground state.", "One compound that might be among its lowest competing phases, Ba₄YbCu₃O₉ (from the Materials Project, space group Pm-3n, with 34 atoms in its primitive cell), went uncalculated, so the energy above the hull may be too low."]}, "run_times": {"this_calculation": ["r²SCAN+U single point, 38 runs (spin-polarised): from 4.6 min (36 atoms, 48 k-points) to 47 min (72 atoms, 36 k-points) on 16 vCPUs, summing to 9.2 h.", "r²SCAN+U single point, 30 runs (spin-polarised): from 6.7 min (36 atoms, 48 k-points) to 77 min (72 atoms, 36 k-points) on 32 vCPUs, summing to 18 h.", "r²SCAN+U single point, with its SCF unconverged, 47 runs (spin-polarised): from 8.1 min (36 atoms, 48 k-points) to 2.0 h (72 atoms, 36 k-points) on 16 vCPUs, summing to 30 h.", "Together these used 1210 vCPU-hours."]}}